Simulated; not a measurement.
{"material": "amorphous SiO₂/largely crystalline HfO₂ with an oxide layer of 75% Sc and 25% Ti", "family": "dipole layers between amorphous silica and largely crystalline hafnia", "design": {"dopant": "Ti", "codopant": "Sc", "share": 75}, "added_cations_1e14_per_cm2": {"Sc": 5.44, "Ti": 1.81}, "method": "Learned potentials made this structure. NEP89 quenched the two films, and PET-MAD relaxed them, and then, with every mass set to 25 u, melted the middle of the stack at 5000 K, held it at 3200 K for 4.5 ps, cooled it to 1400 K in 9 ps and then to 100 K, and relaxed it. r²SCAN at 500 eV (PAW, Γ point, dipole correction) then relaxed it for up to 12 steps, towards 0.12 eV/Å. Atoms tagged 0 stayed where the potentials put them, and those tagged 2 moved as one body. The undoped stacks' and crystalline oxides' values were calculated beforehand in the DFT code, with the same PAW files. A threshold shift is the vacuum step of a blank, which is the same stack with a layer of HfO₂, less this stack's.", "check_against_measurements": "This method missed its check: for six elements, differences between mean shifts were 0.32 V off, where 0.25 was allowed and predicting no change gives 0.44. That supports a large change's direction, and not its size. The other quantities are unchecked. Measured with Sc alone, in other stacks: −0.05 V for a whole film of its oxide, with fixed charge taken out (Adachi et al., ECS Transactions 11(4), 157, 2007). Measured with Ti alone, in other stacks: about +0.25 V for 1 nm of its oxide (Maeng et al., Applied Physics Letters 96, 082905, 2010).", "limits": "There is no silicon channel, gate metal or fixed charge, and the layer was put at the interface by hand. The potentials have no explicit long-range electrostatics. PET-MAD's energies favour large dipoles more than r²SCAN's do, so it probably exaggerates differences between layers. The slab's free faces can set its gap. The melt's height is fixed by an assumed volume for each oxide, which the added thickness mostly repeats.", "note": "This is one small glass. Its step scatters from glass to glass by 0.6 to 1.2 V, depending on the layer, so only the mean of many is a prediction. A state's shares are as the DFT code divides it among the atoms, and another division would give other shares.", "zero_of_the_shifts": "The blank only adds HfO₂ to HfO₂, which should shift nothing, yet its vacuum step lies 0.26 ± 0.05 V from that of the stack with no layer, for an unknown cause. So the zero of these shifts is unsure by about that much, and those from the blank were mostly more negative than the measured ones. This layer's mean shift is negative from the blank and positive from the stack with no layer, so the calculation doesn't show which way it moves a threshold.", "threshold_shift_of_all_cells_V": {"mean": -0.134, "standard_error": 0.06, "cells": 128, "mean_from_the_stack_with_no_layer": 0.131}, "r2SCAN": {"vacuum_step_hafnia_less_silica_eV": -1.847, "slab_gap_eV": 3.348, "highest_filled_state_shares": {"Si": 0.04, "O": 0.94, "Hf": 0.0, "Ti": 0.0, "Sc": 0.02}, "lowest_empty_state_shares": {"Si": 0.01, "O": 0.21, "Hf": 0.0, "Ti": 0.74, "Sc": 0.04}, "threshold_shift_V": -0.245, "largest_force_left_eV_per_angstrom": 0.091, "dopants": {"Sc": {"effective_coordination_number": 5.19, "oxygen_bond_angstrom": 2.08, "share_of_its_oxygens_on_Si": 0.33, "share_of_its_oxygens_on_Hf": 0.62}, "Ti": {"effective_coordination_number": 4.2, "oxygen_bond_angstrom": 1.862, "share_of_its_oxygens_on_Si": 0.5, "share_of_its_oxygens_on_Hf": 0.25}}, "Si_O_Si_bridges": 43, "oxygens_on_one_Si": 10, "O_O_bonds": 0}, "structure_from_the_learned_potentials": {"cell_angstrom": [10.5, 10.5, 29.0], "elements": "Si O Si Si Si O O O O Si O O Si O O O O O Si O O Si O O Si Si O Si O Si O O O O Si O O Si O Si O O O Si Si O Si Si Si O Si O O O Si O O O O O O O O Si O O O O O Si O O O Hf Hf Hf Hf Hf Hf O Hf O Hf O O O O O Hf Hf O O O O Hf O O O Hf O O O O O Hf O O O O Hf Hf Hf Hf O O O O O O O O Hf O Hf O O O Hf O O O O Hf O O O O Hf O Hf O O Hf O O O Ti Sc O O O O Sc O O Ti O O O Sc O Sc Sc O Sc", "tags": "111101100011101111100011001001100010010001111001001111000110010000110111121221211111212122211222211112121211212212112211112112211122112222221222111111111111111111111", "positions_angstrom": [[8.824, 8.791, 12.041], [8.875, 10.416, 12.175], [6.105, 8.529, 13.338], [2.468, 7.576, 9.627], [8.864, 7.868, 6.508], [10.218, 2.225, 11.917], [1.708, 6.853, 10.861], [5.533, 2.681, 6.845], [7.373, 4.471, 6.205], [2.384, 2.802, 9.06], [3.344, 8.843, 10.16], [9.306, 4.194, 10.483], [5.437, 6.039, 15.241], [10.433, 10.126, 8.736], [5.14, 10.428, 10.784], [8.759, 1.246, 9.929], [8.638, 8.366, 10.485], [3.173, 1.602, 9.814], [7.621, 7.58, 9.49], [9.747, 3.645, 5.556], [7.304, 3.575, 8.649], [9.928, 2.061, 5.936], [5.685, 7.46, 14.476], [9.642, 6.646, 15.017], [4.35, 5.27, 8.965], [6.373, 3.944, 7.355], [10.117, 8.136, 12.728], [0.784, 9.171, 7.724], [3.167, 4.187, 8.846], [1.949, 5.914, 12.18], [1.053, 4.571, 11.987], [6.188, 0.344, 5.826], [8.029, 0.079, 7.672], [1.421, 7.861, 8.409], [0.166, 3.555, 11.098], [2.064, 2.247, 7.597], [4.922, 0.519, 8.179], [4.971, 4.881, 11.902], [10.311, 8.581, 6.587], [8.949, 4.845, 6.338], [3.718, 6.763, 9.044], [1.476, 6.596, 13.587], [7.577, 8.152, 12.829], [8.451, 4.628, 9.192], [4.735, 1.14, 9.697], [1.906, 10.106, 7.04], [2.13, 1.106, 6.464], [8.856, 1.416, 11.54], [5.07, 1.144, 6.679], [5.334, 5.141, 7.696], [4.903, 8.818, 10.642], [5.011, 8.283, 12.158], [5.571, 2.231, 10.461], [7.695, 5.981, 9.669], [7.746, 10.481, 6.066], [3.649, 1.097, 5.88], [9.071, 6.394, 5.832], [5.13, 4.958, 10.315], [6.447, 5.373, 12.404], [9.815, 1.931, 7.565], [0.899, 1.515, 5.465], [3.542, 5.597, 12.24], [9.45, 4.824, 7.895], [9.256, 0.728, 8.504], [8.181, 7.773, 7.993], [7.981, 8.925, 5.626], [3.578, 1.191, 18.164], [7.599, 2.287, 12.08], [8.751, 1.072, 5.349], [0.202, 7.53, 14.131], [6.093, 8.146, 9.742], [1.028, 3.084, 9.835], [8.836, 8.879, 19.835], [7.056, 9.134, 23.222], [5.304, 8.383, 17.445], [8.806, 6.55, 22.123], [5.304, 1.298, 22.121], [3.586, 5.248, 19.446], [5.304, 6.547, 22.124], [5.33, 6.55, 16.764], [6.89, 5.084, 19.402], [7.433, 3.228, 18.978], [8.739, 2.18, 17.828], [7.289, 8.691, 17.844], [1.803, 10.428, 23.592], [7.078, 0.855, 17.897], [0.059, 5.141, 21.644], [2.101, 3.866, 19.32], [0.056, 9.136, 23.223], [1.804, 6.548, 22.128], [0.052, 10.39, 21.639], [1.704, 1.084, 19.898], [10.416, 0.924, 17.956], [3.553, 10.385, 21.637], [0.055, 3.884, 23.225], [7.056, 2.411, 21.833], [1.803, 2.734, 23.648], [5.291, 6.335, 19.991], [8.855, 7.428, 18.354], [5.056, 4.091, 18.839], [8.869, 6.078, 20.0], [8.806, 7.985, 23.65], [5.395, 2.033, 16.422], [5.304, 10.426, 23.593], [7.134, 10.099, 19.517], [0.056, 7.666, 21.833], [4.02, 5.247, 14.932], [4.074, 1.455, 14.207], [8.803, 10.427, 23.597], [3.509, 10.214, 19.529], [8.806, 1.298, 22.122], [3.555, 9.134, 23.221], [10.466, 10.191, 19.578], [1.805, 7.988, 23.651], [5.363, 1.021, 20.045], [3.271, 8.886, 17.779], [7.057, 10.384, 21.637], [3.554, 7.66, 21.835], [1.745, 9.053, 19.807], [5.268, 9.119, 19.374], [2.867, 6.114, 17.716], [6.749, 0.699, 15.512], [0.054, 2.418, 21.83], [1.689, 2.18, 18.034], [1.797, 6.403, 20.008], [7.056, 7.661, 21.834], [8.802, 5.176, 23.594], [1.686, 7.698, 18.323], [8.79, 0.969, 19.967], [8.703, 0.579, 15.872], [5.305, 2.734, 23.647], [3.551, 5.133, 21.641], [0.262, 4.951, 19.537], [7.631, 5.971, 17.837], [7.052, 5.135, 21.639], [3.554, 2.411, 21.834], [5.303, 5.176, 23.597], [3.554, 3.883, 23.224], [8.806, 2.735, 23.65], [1.802, 1.3, 22.119], [10.333, 3.32, 18.533], [5.305, 7.985, 23.648], [7.055, 3.882, 23.222], [1.805, 5.177, 23.604], [10.496, 8.834, 17.814], [8.634, 3.478, 16.371], [7.227, 3.922, 13.297], [3.636, 0.771, 16.005], [6.455, 4.795, 14.95], [0.104, 6.278, 18.023], [8.908, 4.29, 13.627], [6.221, 10.122, 13.733], [0.046, 10.238, 16.154], [5.246, 9.888, 16.178], [0.626, 4.372, 15.514], [9.446, 4.765, 15.332], [0.727, 8.737, 15.055], [4.969, 3.458, 12.722], [6.617, 2.291, 14.261], [5.622, 1.501, 12.419], [2.918, 3.193, 16.589], [5.53, 2.211, 18.428], [2.397, 4.974, 16.071], [1.678, 0.854, 16.296], [4.769, 3.209, 14.882]]}, "structure_after_r2SCAN": {"cell_angstrom": [10.5, 10.5, 29.0], "elements": "Si O Si Si Si O O O O Si O O Si O O O O O Si O O Si O O Si Si O Si O Si O O O O Si O O Si O Si O O O Si Si O Si Si Si O Si O O O Si O O O O O O O O Si O O O O O Si O O O Hf Hf Hf Hf Hf Hf O Hf O Hf O O O O O Hf Hf O O O O Hf O O O Hf O O O O O Hf O O O O Hf Hf Hf Hf O O O O O O O O Hf O Hf O O O Hf O O O O Hf O O O O Hf O Hf O O Hf O O O Ti Sc O O O O Sc O O Ti O O O Sc O Sc Sc O Sc", "tags": "111101100011101111100011001001100010010001111001001111000110010000110111121221211111212122211222211112121211212212112211112112211122112222221222111111111111111111111", "positions_angstrom": [[8.837, 8.798, 12.026], [8.877, 10.42, 12.164], [6.13, 8.533, 13.333], [2.467, 7.572, 9.623], [8.864, 7.868, 6.508], [10.223, 2.228, 11.921], [1.702, 6.845, 10.849], [5.533, 2.681, 6.845], [7.373, 4.471, 6.205], [2.384, 2.802, 9.06], [3.343, 8.829, 10.177], [9.312, 4.197, 10.48], [5.451, 6.041, 15.235], [10.433, 10.126, 8.736], [5.129, 10.424, 10.778], [8.762, 1.257, 9.925], [8.641, 8.372, 10.477], [3.184, 1.614, 9.825], [7.625, 7.58, 9.486], [9.747, 3.645, 5.556], [7.304, 3.575, 8.649], [9.928, 2.061, 5.936], [5.712, 7.475, 14.489], [9.663, 6.662, 14.99], [4.35, 5.27, 8.965], [6.373, 3.944, 7.355], [10.138, 8.152, 12.711], [0.784, 9.171, 7.724], [3.167, 4.187, 8.846], [1.952, 5.916, 12.166], [1.055, 4.572, 11.991], [6.188, 0.344, 5.826], [8.029, 0.079, 7.672], [1.421, 7.861, 8.409], [0.169, 3.557, 11.098], [2.064, 2.247, 7.597], [4.922, 0.519, 8.179], [4.973, 4.882, 11.895], [10.311, 8.581, 6.587], [8.949, 4.845, 6.338], [3.718, 6.763, 9.044], [1.494, 6.617, 13.57], [7.604, 8.154, 12.835], [8.451, 4.629, 9.188], [4.738, 1.139, 9.693], [1.906, 10.106, 7.04], [2.13, 1.106, 6.464], [8.861, 1.423, 11.533], [5.07, 1.144, 6.679], [5.334, 5.141, 7.696], [4.908, 8.815, 10.639], [5.034, 8.284, 12.158], [5.588, 2.223, 10.454], [7.698, 5.982, 9.676], [7.746, 10.481, 6.066], [3.649, 1.097, 5.88], [9.071, 6.394, 5.832], [5.137, 4.958, 10.312], [6.446, 5.376, 12.41], [9.815, 1.931, 7.565], [0.899, 1.515, 5.465], [3.542, 5.594, 12.232], [9.45, 4.824, 7.895], [9.256, 0.728, 8.504], [8.181, 7.773, 7.993], [7.981, 8.925, 5.626], [3.607, 1.182, 18.137], [7.606, 2.289, 12.075], [8.751, 1.072, 5.349], [0.223, 7.549, 14.112], [6.098, 8.149, 9.737], [1.031, 3.078, 9.841], [8.856, 8.878, 19.814], [7.08, 9.108, 23.195], [5.347, 8.382, 17.416], [8.83, 6.524, 22.096], [5.327, 1.273, 22.094], [3.61, 5.253, 19.406], [5.327, 6.522, 22.097], [5.323, 6.536, 16.763], [6.908, 5.087, 19.383], [7.454, 3.242, 18.94], [8.77, 2.205, 17.796], [7.324, 8.723, 17.799], [1.826, 10.403, 23.565], [7.104, 0.874, 17.858], [0.082, 5.116, 21.617], [2.126, 3.873, 19.292], [0.079, 9.111, 23.196], [1.827, 6.523, 22.101], [0.075, 10.365, 21.612], [1.729, 1.076, 19.874], [10.438, 0.928, 17.929], [3.576, 10.36, 21.61], [0.079, 3.859, 23.198], [7.079, 2.386, 21.806], [1.826, 2.709, 23.621], [5.304, 6.341, 19.964], [8.875, 7.438, 18.328], [5.077, 4.087, 18.836], [8.892, 6.07, 19.969], [8.83, 7.96, 23.623], [5.399, 2.044, 16.394], [5.327, 10.401, 23.566], [7.159, 10.112, 19.479], [0.079, 7.641, 21.806], [4.037, 5.258, 14.908], [4.104, 1.454, 14.179], [8.826, 10.402, 23.57], [3.545, 10.2, 19.497], [8.829, 1.273, 22.095], [3.579, 9.109, 23.194], [10.489, 10.194, 19.547], [1.828, 7.963, 23.624], [5.391, 1.01, 20.014], [3.316, 8.87, 17.772], [7.08, 10.359, 21.61], [3.577, 7.635, 21.808], [1.769, 9.049, 19.784], [5.31, 9.12, 19.342], [2.872, 6.116, 17.682], [6.767, 0.714, 15.502], [0.078, 2.393, 21.803], [1.723, 2.18, 18.018], [1.819, 6.404, 19.98], [7.079, 7.636, 21.807], [8.825, 5.151, 23.567], [1.707, 7.711, 18.293], [8.816, 0.973, 19.938], [8.727, 0.635, 15.853], [5.328, 2.709, 23.62], [3.574, 5.108, 21.614], [0.289, 4.954, 19.506], [7.612, 6.015, 17.829], [7.076, 5.11, 21.612], [3.577, 2.386, 21.806], [5.326, 5.15, 23.57], [3.577, 3.858, 23.197], [8.83, 2.71, 23.623], [1.825, 1.275, 22.092], [10.37, 3.33, 18.497], [5.328, 7.96, 23.621], [7.078, 3.857, 23.195], [1.828, 5.152, 23.577], [10.521, 8.849, 17.793], [8.665, 3.534, 16.369], [7.238, 3.92, 13.283], [3.657, 0.761, 15.963], [6.476, 4.804, 14.951], [0.124, 6.279, 17.997], [8.929, 4.288, 13.598], [6.242, 10.122, 13.729], [0.062, 10.269, 16.12], [5.269, 9.898, 16.172], [0.655, 4.359, 15.441], [9.481, 4.776, 15.281], [0.754, 8.739, 15.053], [4.977, 3.461, 12.708], [6.624, 2.302, 14.247], [5.626, 1.5, 12.404], [2.938, 3.208, 16.578], [5.547, 2.216, 18.394], [2.409, 4.98, 16.044], [1.706, 0.861, 16.284], [4.78, 3.22, 14.86]]}, "run_times": ["melt and quench of 2 cells with the learned potential PET-MAD, 64 runs (165 atoms): 2,443 to 5,454 s each on 4 vCPUs (AMD EPYC, Intel Xeon).", "r²SCAN relaxation, 128 runs (165 atoms): 82 to 1,142 s each on 16 vCPUs (AMD EPYC, Intel Xeon).", "HSE06 single point, 4 runs (165 atoms): 401 to 666 s each on 16 vCPUs (AMD EPYC)."]}